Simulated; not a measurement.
{"formula": "ScZrC", "space_group": "C2/m", "property": "plasma frequency and Fermi velocity", "method": {"name": "r²SCAN", "program": "Our DFT code and BoltzTraP2 26.3.1", "known_error": "In our tests on 28 metals, its plasma frequencies missed the measured ones by 13% in the median and were mostly too high, most of all in the magnets Fe and FeSn, at 1.7 and 2.6 times the measured."}, "notes": ["BoltzTraP2 interpolated the bands from 531 irreducible k-points. The sums over the Fermi surface are at 300 K, without spin–orbit coupling. The plasma frequency is Drude's, unscreened. All electrons are taken to have one mean free path λ, which isn't calculated. Correlations that make electrons heavier are left out."], "values": {"plasma_frequency_eV": 3.01, "rms_fermi_velocity_1e5_m_per_s": 3.08, "resistivity_times_mean_free_path_1e-16_ohm_m2": 17.8, "lowest_plasma_frequency_eV": 1.73, "highest_plasma_frequency_eV": 3.57, "resistivity_times_mean_free_path_along_best_axis_1e-16_ohm_m2": 13.0, "resistivity_times_mean_free_path_along_worst_axis_1e-16_ohm_m2": 47.5}, "structure": {"cell": {"a": 11.074, "b": 3.329, "c": 5.769, "beta": 100.45}, "sites": [["Sc", "4i", 0.1158, 0, 0.3762], ["Zr", "4i", 0.3868, 0, 0.1304], ["C", "2a", 0, 0, 0], ["C", "2d", 0, 0.5, 0.5]], "relaxed_in": "r²SCAN", "starting_structure": "a calculated one from the Alexandria database"}, "ground_state": {"method": "r²SCAN", "program": "our DFT code", "energy_above_hull_meV_per_atom": 50, "magnetic_order": "none"}, "repeats": [{"of": "a sum over the Fermi surface", "report": ["Fermi surface at 300 K, on the structure that our DFT code relaxed, by BoltzTraP2 on VASP's bands in r²SCAN without spin–orbit coupling.", "The plasma frequency is 3.57 eV along b, 3.39 at 5° from c and 1.73 at 5° from the normal to the bc plane, with a root mean square of 3.01. The root-mean-square velocity is 3.08 × 10⁵ m/s. On its own k-mesh and at 300 K, this sum has 0.64 states per eV and atom at the Fermi level.", "With one mean free path for all electrons, the resistivity times that path is 13.0 × 10⁻¹⁶ Ω m² along b, 14.2 at 4° from c and 47.6 at 4° from the normal to the bc plane, with a harmonic mean of 17.8.", "Each run chooses its own uniform k-mesh, which here has 2,000 points, so part of any difference from another run may be the mesh's."], "run_times": {"this_calculation": ["BoltzTraP2, band interpolation and Boltzmann transport, 2 runs (6 atoms, 4 bands): 3 s (214 irreducible k-points) and 4 s (531 irreducible k-points) on 4 vCPUs (AMD EPYC)."]}}], "notes_on_the_results": {"notes": ["The plasma frequency is 3.57 eV along b, 3.39 at 5° from c and 1.73 at 5° from the normal to the bc plane, with a root mean square of 3.01. On their own k-mesh, these sums have 0.64 states per eV and atom at the Fermi level.", "The resistivity times λ is 13.0 × 10⁻¹⁶ Ω m² along b, 14.2 at 4° from c and 47.5 at 4° from the normal to the bc plane, with a harmonic mean of 17.8."]}, "run_times": {"this_property": ["Our DFT code, r²SCAN single point with band energies (6 atoms, 432 k-points, bands at 214 k-points): 17 s on 4 vCPUs (AMD EPYC).", "Our DFT code, r²SCAN single point with band energies, 2 runs (6 atoms, 432 k-points): 9 s (bands at 531 k-points) and 19 s (bands at 320 k-points) on 16 vCPUs (AMD EPYC).", "BoltzTraP2, band interpolation and Boltzmann transport, 2 runs (6 atoms, 4 bands): 3 s (214 irreducible k-points) and 3 s (531 irreducible k-points) on 4 vCPUs (AMD EPYC).", "Together these used 9.0 vCPU-minutes."]}}